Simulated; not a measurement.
{"formula": "Rb2CuClF3", "space_group": "Aea2", "property": "electric field gradients and quadrupole couplings", "method": {"name": "r²SCAN+U (U = 3 eV on Cu)", "program": "dft", "known_error": "In our tests on 74 crystals, none a known magnet or with a U, 83 quadrupole couplings lay typically 10% from the measured ones, but small ones can be far off, and in four salts with nearly degenerate d orbitals Fe's Mössbauer splittings were mostly 1.6 to 3 times too large."}, "notes": ["The gradients are for atoms at rest. Vzz is the tensor's principal value of largest size. A coupling is the size of eQVzz/h, for the isotope's tabulated quadrupole moment Q (Stone, IAEA, INDC(NDS)-0833, 2021). A site's number counts its element's sites in the structure's order.", "The gradients are those of the magnetic state, whose order, uneven filling of the orbitals or slight distortion can give a site a gradient or an asymmetry that the structure's symmetry forbids. Where it makes a site's atoms differ, the largest is given. An NQR line leaves out the hyperfine field of that order, which would split it.", "The remaining notes are on the crystal's structure and ground state.", "In our tests on five chlorides and bromides, the gap in r²SCAN with a U was up to 1.5 eV too narrow. We have tested no fluoride, whose gap may be several eV too narrow.", "r²SCAN+U can choose the wrong magnetic order, or give one to a crystal that really has none."], "caution": "The crystal's structure or ground state is in some doubt; see the notes after the results.", "values": {"sites": {"Rb1": {"Vzz_1e21_V_per_m2": 0.83, "asymmetry": 0.02, "isotope": "87Rb", "quadrupole_coupling_size_MHz": 2.68, "highest_NQR_line_MHz": 1.34}, "Rb2": {"Vzz_1e21_V_per_m2": 4.88, "asymmetry": 0.0, "isotope": "87Rb", "quadrupole_coupling_size_MHz": 15.7, "highest_NQR_line_MHz": 7.87}, "Cu": {"Vzz_1e21_V_per_m2": -16.6, "asymmetry": 0.28, "Vzz_axis": "at 90° to its shortest bond (to F)", "isotope": "63Cu", "quadrupole_coupling_size_MHz": 88.1, "highest_NQR_line_MHz": 44.6}, "Cl": {"Vzz_1e21_V_per_m2": 9.68, "asymmetry": 0.15, "isotope": "35Cl", "quadrupole_coupling_size_MHz": 19.1, "highest_NQR_line_MHz": 9.6}, "F1": {"Vzz_1e21_V_per_m2": 9.54, "asymmetry": 0.18}, "F2": {"Vzz_1e21_V_per_m2": 10.2, "asymmetry": 0.23}}}, "structure": {"cell": {"a": 6.267, "b": 6.267, "c": 14.718}, "sites": [["Rb", "4a", 0, 0, 0], ["Rb", "4a", 0, 0, 0.2522], ["Cu", "4a", 0, 0, 0.622], ["Cl", "4a", 0, 0, 0.7816], ["F", "4a", 0, 0, 0.493], ["F", "8b", 0.215, 0.215, 0.6234]], "relaxed_in": "r²SCAN+U (U = 3 eV on Cu)", "starting_structure": "a calculated one, made by putting other elements into a structure from the Materials Project or the Crystallography Open Database and relaxing it with the learned potential PET-OMat"}, "ground_state": {"method": "r²SCAN+U", "program": "dft", "energy_above_hull_meV_per_atom": 38, "magnetic_order": "ferromagnetic", "kind_of_order_is_decided_in_this_method": false}, "notes_on_the_results": {"notes": ["By Löwdin's projections, Cu's d orbitals hold 9.22 electrons, and dxy + dx²−y² − (dxz + dyz)/2 − dz² is −0.70, with z along the axis of Vzz. These counts move charge from anions to cations, so they compare only between sites with like neighbours, and to about 0.03 electron. A positive imbalance makes Vzz more positive, but uneven p orbitals, which aren't counted, often outweigh it.", "The remaining notes are on the crystal's structure and ground state.", "The magnetic order is undecided, since the lowest states are too close to rank with confidence.", "The electrons with a U may settle in several states, and this is the lowest that a search found in this cell."]}, "run_times": {"this_property": ["r²SCAN+U single point with electric field gradients (14 atoms, 144 k-points, spin-polarised): 35 s on 16 vCPUs (Intel Xeon).", "r²SCAN+U single point (14 atoms, 144 k-points, spin-polarised): 43 s on 16 vCPUs (Intel Xeon).", "Together these used 21 vCPU-minutes."]}}